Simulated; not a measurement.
{"formula": "Ti4O", "space_group": "Pmmm", "property": "surface energy and work function", "of": {"face": "(0 0 1)", "termination": "half a plane of Ti2O, with 2 Ti at 1.42 Å beneath it as cut"}, "method": {"name": "r²SCAN on a slab", "program": "dft", "known_error": "In our r²SCAN tests, work functions were 0.2 eV too low on average and up to 0.7 (37 faces of 16 crystals), and five elements' mean surface energies within 21% of measurement; compounds' are untested."}, "notes": ["The surface stress is rough: in our test on one face of a metal, it went from 0.8 to 1.9 N/m with the mesh and the thickness.", "The cut leaves half of one plane on each side, and a face that ends in a whole plane can have very different values.", "The cut breaks 54.4 Ti–Ti (2.85 to 3.04 Å) and 11.7 Ti–O (2.04 to 2.23 Å) bonds per nm², for the two new faces together.", "The slab is bare and stoichiometric. A learned potential (PET-OMat) chose its cut and starting positions, from which r²SCAN relaxed it. A reconstruction may have been missed, and no other thickness was tried."], "values": {"surface_energy_J_per_m2": 2.54, "work_function_eV": 3.82, "tensile_surface_stress_averaged_over_directions_N_per_m": 0.7, "outer_atoms_move_out_from_slab_middle_A": {"Ti": -0.26, "O": -0.09}}, "structure": {"cell": {"a": 4.453, "b": 5.782, "c": 8.222}, "sites": [["Ti", "1a", 0, 0, 0], ["Ti", "1d", 0.5, 0, 0.5], ["Ti", "1e", 0, 0.5, 0], ["Ti", "1h", 0.5, 0.5, 0.5], ["Ti", "4u", 0, 0.2522, 0.3269], ["Ti", "4v", 0.5, 0.2507, 0.175], ["O", "1b", 0.5, 0, 0], ["O", "1c", 0, 0, 0.5], ["O", "1f", 0.5, 0.5, 0]], "relaxed_in": "r²SCAN", "starting_structure": "a calculated one from the Open Quantum Materials Database", "slab": {"atoms": 60, "thickness_A": 16.4, "surface_cell": {"a": 5.78, "b": 8.91, "gamma": 90.0}}}, "ground_state": {"method": "r²SCAN", "program": "dft", "energy_above_hull_meV_per_atom": 16, "magnetic_order": "none"}, "notes_on_the_results": {"notes": ["Another cut of this face gives 2.57 J/m², as the mean of its two sides.", "The remaining notes are on the crystal's structure and ground state.", "Another structure of this formula, one built by analogy with a form of Zr₄O, in space group R-3, lies 9 meV per atom below the crystal."]}, "run_times": {"this_property": ["The learned potential PET-OMat, first guess at the structure, which DFT may not use (15 atoms): 12 s on 4 vCPUs (AMD EPYC).", "The learned potential PET-OMat, screening and relaxations of candidate slabs, 3 runs (at most 112 atoms): from 54 s (1 face) to 4.0 min (15 faces) on 16 vCPUs (Intel Xeon), summing to 6.5 min.", "r²SCAN relaxation in a fixed cell, 4 runs (cell with vacuum): from 1.8 min (30 atoms, 63 k-points, 6 steps) to 5.2 min (45 atoms, 36 k-points, 5 steps) on 16 vCPUs (Intel Xeon), summing to 12 min.", "r²SCAN single point, 8 runs: from 33 s (15 atoms, 1,040 k-points) to 5.0 min (60 atoms, 70 k-points, cell with vacuum) on 16 vCPUs (Intel Xeon), summing to 15 min.", "Together these used 9.0 vCPU-hours.", "These runs were for 4 cuts of its faces together."]}}